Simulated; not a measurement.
{"formula": "Mn4FeNi15", "space_group": "P4/mmm", "property": "electric field gradients and quadrupole couplings", "method": {"name": "r²SCAN", "program": "dft", "known_error": "In our tests on 74 crystals, none a known magnet or with a U, 83 quadrupole couplings lay typically 10% from the measured ones, but small ones can be far off, and in four salts with nearly degenerate d orbitals Fe's Mössbauer splittings were mostly 1.6 to 3 times too large."}, "notes": ["The gradients are those of the magnetic state, whose order, uneven filling of the orbitals or slight distortion can give a site a gradient or an asymmetry that the structure's symmetry forbids.", "The remaining notes are on the crystal's structure and ground state.", "r²SCAN can give a metal moments that are too large, or that the real one lacks, and can choose the wrong order."], "caution": "Some of these results are doubtful; see the notes after them.", "values": {"sites": null}, "structure": {"cell": {"a": 3.542, "c": 17.703}, "sites": [["Mn", "2g", 0, 0, 0.1992], ["Mn", "2g", 0, 0, 0.3996], ["Fe", "1a", 0, 0, 0], ["Ni", "1c", 0.5, 0.5, 0], ["Ni", "2e", 0, 0.5, 0.5], ["Ni", "2h", 0.5, 0.5, 0.1981], ["Ni", "2h", 0.5, 0.5, 0.3994], ["Ni", "4i", 0, 0.5, 0.0973], ["Ni", "4i", 0, 0.5, 0.299]], "relaxed_in": "r²SCAN", "starting_structure": "a calculated one from the Alexandria database"}, "ground_state": {"method": "r²SCAN", "program": "dft", "energy_above_hull_meV_per_atom": 0, "magnetic_order": "ferromagnetic"}, "notes_on_the_results": {"notes": ["The gradients are for atoms at rest. Vzz is the tensor's principal value of largest size, in 10²¹ V/m², and η its asymmetry. C_Q is the size of eQVzz/h, for ⁵⁵Mn, which has spin 5/2 and Q = +330 mb (Stone, IAEA, INDC(NDS)-0833, 2021). A site's number counts its element's sites in the structure's order. None is given as a value, since a gradient at Mn didn't settle.", "The gradient at Mn1 didn't settle, since its Vzz of about +0.03 changes by 0.04 on a coarser mesh of k-points.", "The gradient at Mn2 didn't settle, since its Vzz of about −0.03 changes by 0.06 on a coarser mesh of k-points.", "Vzz at other sites: Fe −0.16, Ni1 +0.94, Ni2 +1.12, Ni3 +1.45, Ni4 +1.06, Ni5 +1.43, Ni6 +1.12.", "At another element's site that isn't called unsure, a coarser mesh of k-points may change the gradient by up to a quarter, or by 0.04 × 10²¹ V/m² where it is small."]}, "run_times": {"this_property": ["r²SCAN single point with electric field gradients, 2 runs (20 atoms, spin-polarised): 96 s (900 k-points) and 1.8 min (392 k-points) on 16 vCPUs."]}}